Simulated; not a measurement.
{"step": "Al(iPr-amd)I2* → Al(iPr-amd)I* + I*", "abbreviations": {"iPr-amd": "N,N'-diisopropylacetamidinate, C8H17N2"}, "face": "θ-CuAl₂(101)", "about": "Part of a network of reactions for the thermal atomic layer deposition of CuAl2 on itself. The slab was cut from the crystal at rev-vdW-DF2's lattice (a = 6.044, c = 4.870 Å), and is 6.3 Å thick, with its lowest 42% of atoms held and Al and Cu outermost. In rev-vdW-DF2 its surface energy is 20% above that of the lowest face that was tried, (001), at chemical potentials midway between those of the film's equilibria with its two neighbouring solids. In rev-vdW-DF2's tests of this slab with Cl, CO and an adatom, a finer k-mesh than the energies' moved an energy of adsorption by up to 0.03 eV (2.5%), a wider cell (where the site was the same) by 0.01 eV (1.1%), and more held layers by 0.11 eV (10.4%), where the percentages are of those energies' mean size. By rev-vdW-DF2's static energies this ending would take up more Al even at the film's Al-poor limit, so a lone fragment here binds to a face that would probably be partly covered. The film is taken to be this form of the crystal, though it may grow in another, or be amorphous.", "method": "Plane-wave PAW DFT in our DFT code. rev-vdW-DF2 made the structures and vibrations, from starts that learned potentials proposed, and r²SCAN+rVV10, optB88-vdW and RPBE are single points on those structures. optB88-vdW is close kin to rev-vdW-DF2, so their agreement shows little, and RPBE has no dispersion, so it binds large fragments too weakly. A star marks what is adsorbed. Each fragment is alone in its cell on a clean face, where a film that grows is crowded and rough. Energies are electronic, with no zero-point energy unless they say so. The slab is Al64Cu32, with its lowest 40 atoms held, in a cell of 1.88 nm² by 25 Å, with a dipole correction. Its k-mesh is 2×2 shifted for structures and 2×2 shifted for energies, which are extrapolated from a Gaussian smearing of 0.2 eV. Each energy had a search for lower electronic states. rev-vdW-DF2's also tested for a magnet, and the other methods have spin only where it found one. Wavenumbers are with the slab held still, so by the reduced mass the stretch of a bond to one of its atoms is too low, by up to about half where that atom is much the lighter. Reactants and products are each at their lowest found, and apart, from runs that aren't among those timed here. Free molecules and solids were relaxed in rev-vdW-DF2 too, in cells and meshes of their own, and each method has one cutoff for them and the slab. Atoms count as bonded within 1.22 times the sum of their covalent radii plus 0.1 Å, and hollows of different stacking aren't told apart.", "search": "The learned potential PET-MAD began 18 scans and 40 guesses with the bonds half made, and refined the lowest, which it also tried at 24 other places. Another learned potential climbed from 32 copies of the lowest tops. DFT tried 4 of the lowest paths, and a lower one may exist. Moves between sites and conformers are taken to be faster than the step. One calculator jumped between all these structures, which is the likely cause of any warning on its trajectory's energy.", "known_errors": ["Against 15 barriers of small molecules on Ru, Rh, Ir and NiAl, derived from measurements (three are those of functionals that match molecular beams, one of them RPBE), the mean absolute error was 0.41 eV (46% of the mean size) in rev-vdW-DF2, 0.50 (55%) in r²SCAN+rVV10, 0.35 (39%) in optB88-vdW and 0.16 (18%) in RPBE. On average rev-vdW-DF2 put the 7 from the gas 0.56 eV (77%) too low, the 5 splittings on the surface 0.29 eV (31%) too low and the 3 recombinations 0.28 eV (22%) too high. In rev-vdW-DF2, 29 differences between them of over 0.2 eV (0.87 on average) were 58% off, and 86% had the right sign. So rev-vdW-DF2 missed our pass mark (0.2 eV and 25%, with differences under 50% off and 85% right in sign). RPBE met it. Trends between faces are barely tested. No measured case had a halogen, a precursor or a large ligand, or was on Mo or a silicide.", "In all 26 whole reactions that were checked against tabulated enthalpies (of metal halides, carbonyls and RuO₄), all four methods put the way from the gaseous precursor to the film too far uphill, by a mean 1.6 to 1.9 eV a molecule (47% to 57% of the mean size). Their spread doesn't show this error, and how it's shared among the steps is unknown.", "A random 162 steps were searched again on PET-MAD alone, about three times as hard and from another seed. In rev-vdW-DF2 its top was over 0.1 eV lower (about 14% of a typical barrier) in 24, and that much higher in 11. Only 10 of the lower ones were converged saddles that lead to the products, and those were at most 0.5 eV lower.", "As a test of the program alone, VASP made r²SCAN+rVV10 single points on the same structures for 1099 steps of smaller fragments without spin. Its barriers differed from our DFT code's by a mean 0.004 eV (0.6% of their mean size), and by at most 0.03."], "outcome": "The top is a saddle that was converged on DFT's forces, with a negative curvature along its mode. DFT relaxations from its two sides gave the structures before and after it. Those could stop at 0.05 eV/Å, so either may be a shelf and no true minimum.", "top_above_the_reactants_eV": {"rev-vdW-DF2": 0.1, "r²SCAN+rVV10": 0.1, "optB88-vdW": 0.07, "RPBE": -0.1, "range": "0.20 eV, of values near zero (0.03 eV without RPBE)"}, "top_above_the_free_molecule_eV": {"rev-vdW-DF2": -1.25, "r²SCAN+rVV10": -1.41, "optB88-vdW": -1.38, "RPBE": 0.6, "range": "2.01 eV, 173% of their mean size (0.16 eV without RPBE)", "signs": "differ, but only by RPBE's"}, "reaction_energy_eV": {"rev-vdW-DF2": -0.44, "r²SCAN+rVV10": -0.63, "optB88-vdW": -0.4, "RPBE": -0.57, "range": "0.23 eV, 45% of their mean size (0.23 eV without RPBE)", "signs": "agree"}, "rates": {"about": "By transition-state theory, at kT/h over the highest in free energy of the top and the two sides, with no tunnelling, diffusion or count of equivalent paths. Where two fragments meet, a constant is per site, and is to be multiplied by both coverages. The adsorbate's atoms vibrate harmonically on a rigid slab, with imaginary modes and those under 50 cm⁻¹ raised to that, which understates the entropy of what is loosely bound.", "°C": [200, 300, 400], "forward": {"rev-vdW-DF2_zero_point_change_to_the_top_eV": -0.01, "rev-vdW-DF2_prefactor_over_the_top_at_300_°C_per_s": "4.0e+12", "log10_rate_constant_per_s": {"rev-vdW-DF2": [11.6, 11.8, 11.9], "r²SCAN+rVV10": [11.6, 11.8, 11.9], "optB88-vdW": [11.9, 12.0, 12.1], "RPBE": [13.0, 13.1, 13.1], "range": [1.4, 1.3, 1.2], "range_without_RPBE": [0.3, 0.2, 0.2]}}, "backward": {"rev-vdW-DF2_zero_point_change_to_the_top_eV": 0.03, "rev-vdW-DF2_prefactor_over_the_top_at_300_°C_per_s": "1.2e+12", "log10_rate_constant_per_s": {"rev-vdW-DF2": [6.1, 7.1, 7.8], "r²SCAN+rVV10": [3.9, 5.4, 6.3], "optB88-vdW": [6.7, 7.6, 8.3], "RPBE": [6.0, 7.2, 8.0], "range": [2.8, 2.2, 2.0], "range_without_RPBE": [2.8, 2.2, 2.0]}}, "from_the_gas": {"about": "Of an ideal gas that is trapped at every collision, and then either leaves or takes this step, on 15 sites a nm².", "collisions_per_site_and_s_at_10_Pa": [3900.0, 3600.0, 3300.0], "log10_chance_per_collision": {"rev-vdW-DF2": [0.0, 0.0, 0.0], "r²SCAN+rVV10": [0.0, 0.0, 0.0], "optB88-vdW": [0.0, 0.0, 0.0], "RPBE": [-15.2, -13.7, -12.6], "range": [15.2, 13.7, 12.6], "range_without_RPBE": [0.0, 0.0, 0.0]}}}, "in_rev-vdW-DF2": {"apart": {"Al(iPr-amd)I2*": "Al to 1 Al and 1 Cu; N to 1 Al; I to 1 Al", "Al(iPr-amd)I*": "Al to 1 Al and 1 Cu; N to 1 Al", "I*": "I to 1 Al and 1 Cu"}, "along_the_path": {"before": {"eV_against_the_top_on_the_structures_mesh": -0.01, "parting_Al1–I29_Å": 2.88, "bonded": "Al to 2 Al and 1 Cu; N to 1 Al; I to 1 Al"}, "top": {"eV_against_the_top_on_the_structures_mesh": 0.0, "parting_Al1–I29_Å": 3.15, "bonded": "Al to 2 Al and 1 Cu; N to 1 Al; I to 1 Al"}, "after": {"eV_against_the_top_on_the_structures_mesh": -0.43, "parting_Al1–I29_Å": 4.42, "bonded": "Al to 1 Al and 1 Cu; I to 1 Al and 1 Cu"}}, "at_the_top": {"bonds_to_the_slab_Å": {"Al1–Cu(s)": [2.3], "Al1–Al(s)": [2.98, 3.11], "N18–Al(s)": [2.01], "I29–Al(s)": [2.67]}, "own_bonds_Å": {"C2–C6": 1.51, "Al1–N7": 1.91, "C6–N7": 1.34, "N7–C8": 1.49, "C8–C10": 1.53, "C8–C14": 1.53, "C6–N18": 1.35, "N18–C19": 1.49, "C19–C21": 1.53, "C19–C25": 1.53, "Al1–I29": 3.15, "Al1–I30": 2.56}, "bader_charge_e": -0.39, "bader_charges_e": {"Al1": 1.92, "C2": 0.02, "C6": 1.01, "N7": -1.38, "C8": 0.33, "C10": 0.01, "C14": 0.03, "N18": -1.35, "C19": 0.3, "C21": 0.02, "C25": 0.01, "I29": -0.66, "I30": -0.71}, "work_function_eV": {"clean": 4.58, "with_it": 3.94}, "d_band_centre_of_the_bonded_atoms_when_clean_eV": -3.3, "largest_move_of_a_slab_atom_Å": 0.41, "wavenumbers_cm-1": "21i 17 25 38 45 49 62 66 72 98 114 119 127 140 158 178 185 194 200 220 227 253 274 288 324 348 378 396 420 422 447 499 570 575 712 767 823 867 902 907 917 931 932 989 1015 1029 1103 1110 1119 1125 1150 1168 1294 1298 1321 1342 1348 1354 1359 1371 1376 1410 1423 1428 1430 1433 1440 1443 1445 1449 1456 1466 1492 2769 2908 2931 2939 2943 2948 2977 2987 3001 3004 3014 3018 3021 3024 3026 3059 3113", "structure_Å": "Al1 0.00 0.00 1.91; C2 2.01 2.68 4.38; H3 1.32 3.33 4.92; H4 2.37 1.92 5.06; H5 2.86 3.30 4.05; C6 1.31 2.07 3.19; N7 1.40 0.75 2.96; C8 2.48 -0.12 3.50; H9 2.50 -0.96 2.78; C10 3.89 0.48 3.47; H11 4.62 -0.34 3.45; H12 4.05 1.08 2.56; H13 4.12 1.10 4.35; C14 2.12 -0.73 4.86; H15 1.11 -1.17 4.84; H16 2.83 -1.52 5.11; H17 2.14 0.02 5.67; N18 0.56 2.83 2.36; C19 0.04 4.16 2.80; H20 -0.48 4.52 1.89; C21 -1.06 4.03 3.86; H22 -1.50 5.02 4.04; H23 -0.69 3.65 4.82; H24 -1.85 3.36 3.51; C25 1.08 5.24 3.11; H26 0.62 6.23 2.90; H27 1.41 5.26 4.15; H28 1.96 5.15 2.46; I29 0.44 -3.09 2.34; I30 -2.22 0.08 3.18; Cu(s) 0.17 0.15 -0.38; Al(s) 0.22 2.56 0.40; Al(s) 0.62 -2.22 -0.18"}}, "notes": ["Whatever has over nine atoms other than H is in a wider cell than the rest. Each energy is taken against its own cell's clean slab.", "In RPBE the reactant lies above the free molecule at this structure, so that method's rates here mean little.", "No barrier was sought between the gas and its adsorbed state.", "In RPBE the top lies below the reactants or the products, so the barrier is only the rise to the higher of those."], "run_times": ["a search for a fragment's poses with the learned potential PET-MAD (126 atoms): 1,521 s on 16 vCPUs (Intel Xeon).", "a search for a step's saddles with the learned potential PET-MAD (126 atoms): 1,815 s on 16 vCPUs (AMD EPYC).", "rev-vdW-DF2 search for a saddle and its ends in our DFT code, with the learned potential PET-MAD choosing the steps, 2 runs (126 atoms): 735 to 3,874 s each on 16 vCPUs (AMD EPYC, Intel Xeon).", "rev-vdW-DF2 relaxation of a slab in our DFT code (96 atoms): 142 s on 16 vCPUs (Intel Xeon).", "rev-vdW-DF2 single point on a slab in our DFT code, with a search for lower electronic states, 3 runs (96 to 126 atoms): 40 to 200 s each on 16 vCPUs (AMD EPYC, Intel Xeon).", "r²SCAN+rVV10 single point on a slab in our DFT code, with a search for lower electronic states, 2 runs (96 to 126 atoms): 112 to 136 s each on 16 vCPUs (AMD EPYC, Intel Xeon).", "optB88-vdW single point on a slab in our DFT code, with a search for lower electronic states, 2 runs (96 to 126 atoms): 31 to 65 s each on 16 vCPUs (AMD EPYC).", "RPBE single point on a slab in our DFT code, with a search for lower electronic states, 2 runs (96 to 126 atoms): 27 to 51 s each on 16 vCPUs (AMD EPYC).", "searches for saddles and their ends with a learned potential, and not DFT (126 atoms): 40 s on one shared H100.", "rev-vdW-DF2 force constants of an adsorbate by finite differences in our DFT code, 5 runs (126 atoms): 803 to 3,399 s each on 16 vCPUs (AMD EPYC, Intel Xeon)."]}